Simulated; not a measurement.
{"formula": "Sr3Ti2VO8", "space_group": "P-3m1", "property": "effective masses", "method": {"name": "r²SCAN+U without spin–orbit coupling or phonons, as the bare bands' conductivity masses, averaged over each edge's carriers at 300 K", "program": "The DFT code and BoltzTraP2 26.3.1"}, "notes": ["A carrier's mass is the harmonic mean over directions.", "The distance to the next band is the least at one k-point, among the states within 0.1 eV of the edge.", "The masses are averaged over magnetic domains.", "The moments are held in their order, which a real crystal may have lost at 300 K. Another order, even of nearly the same energy, can halve or double a heavy mass.", "Values are capped at 50 mₑ. A heavier mass is only rough, and the interpolation's noise can make it far too light.", "These masses can depend strongly on the U, and with the same U two codes differed by a quarter in one of our tests. Real carriers in such a crystal may hop as small polarons, which are left out.", "The remaining notes are on the crystal's structure and ground state.", "In our tests on oxides, the gap in r²SCAN with a U missed measured ones by 0.5 eV on average, and was about as often too wide as too narrow.", "r²SCAN+U can choose the wrong magnetic order, or give one to a crystal that really has none."], "caution": "Some of these results are doubtful; see the notes after them.", "values": {"electron_mass_mₑ": 0.66, "electron_masses_by_direction_mₑ": {"in the ab plane": 0.57, "along c": 1.0}, "electron_density_of_states_mass_mₑ": 0.66, "effective_density_of_conduction_states_at_300_K_per_cm3": 1.4e+19, "distance_to_the_next_conduction_band_of_its_spin_eV": 0.19, "hole_mass_mₑ": 5.0, "hole_masses_by_direction_mₑ": {"in the ab plane": 3.4, "along c": "over 50"}, "hole_density_of_states_mass_mₑ": 10, "effective_density_of_valence_states_at_300_K_per_cm3": 7.9e+20, "distance_to_the_next_valence_band_of_its_spin_eV": 0.04}, "structure": {"cell": {"a": 5.649, "c": 7.18}, "sites": [["Sr", "1a", 0, 0, 0], ["Sr", "2d", "1/3", "2/3", 0.3624], ["Ti", "2d", "1/3", "2/3", 0.7946], ["V", "1b", 0, 0, 0.5], ["O", "2d", "1/3", "2/3", 0.0425], ["O", "6i", 0.1656, 0.8344, 0.6847]], "relaxed_in": "r²SCAN+U (U = 1.4 eV on Ti and 1 eV on V)", "starting_structure": "a calculated one from the Alexandria database"}, "ground_state": {"method": "r²SCAN+U", "program": "dft", "energy_above_hull_meV_per_atom": 92, "magnetic_order": "antiferromagnetic"}, "notes_on_the_results": {"notes": ["Holes: 3.36 mₑ in the ab plane and 100 along c, with a harmonic mean of 4.96. Their density-of-states mass, with all bands and valleys, is 9.96 mₑ. At the edge's own wavevector, the next band of its spin lies 0.14 eV lower. Among the states within 0.1 eV of the edge, that vertical distance falls to about 0.04 eV.", "The magnetic cell is twice as large as the crystal's primitive cell. That folds the bands, so the next band can be the same one, brought from another wavevector.", "The remaining notes are on the crystal's structure and ground state.", "The lowest calculated mixture of competing phases rests on the fitted energy of V, with which that metal's compounds are usually off by 0.1 eV for each of its atoms, and seldom by over 0.3. Alloys and other metal-rich compounds of V are left out in r²SCAN+U, and one of them might lower the mixture."], "on_the_method": {"known_error": "We have no test on magnets or on bands as narrow as its holes', whose masses depend strongly on the functional and the U, and whose real carriers often hop as small polarons."}}, "run_times": {"this_property": ["r²SCAN+U single point with band energies, 6 runs (28 atoms, 144 k-points, spin-polarised): from 23 s (bands at 1 k-point) to 3.0 min (bands at 320 k-points) on 16 vCPUs (AMD EPYC), summing to 9.2 min.", "BoltzTraP2, band interpolation and Boltzmann transport (28 atoms, 14 bands, 532 irreducible k-points): 6 s on 4 vCPUs (AMD EPYC).", "Together these used 2.5 vCPU-hours."]}}